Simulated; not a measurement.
{"formula": "AgCu2MnSe4", "space_group": "I-42m", "property": "lattice thermal conductivity", "of": {"temperature_K": 600}, "method": {"name": "the phonons' Boltzmann equation with three-phonon, four-phonon and isotope scattering but none by electrons or spins, and wave-like tunnelling between branches, on forces from r²SCAN", "program": "The DFT code, phono3py 4.13 and FourPhonon 1.3, with our own scripts for the force constants", "known_error": "In our tests near 300 K, some in PBEsol, crystals that were too anharmonic for this method or had imaginary modes came out at 0.3 to 4 times the measured value."}, "notes": ["Ag and Cu are ordered here on sites with like surroundings, over which a real sample may mix them at random. The conductivity is the ordered model's. Scattering by disorder is left out, so the disordered alloy's may be several times lower, above all where it mixes unlike masses.", "The supercells' electrons are smeared by 0.2 eV, which weakens any anomaly that comes from the Fermi surface.", "Wavevectors q are in the reciprocal axes of the conventional cell.", "The remaining notes are on the crystal's structure and ground state.", "Without a U, r²SCAN can turn an insulating sulfide or selenide with moments into a metal, as r²SCAN did GaV₄S₈ in our tests, though most such metals had no gap in HSE06 either.", "r²SCAN can give a metal moments that are too large, or that the real one lacks, and can choose the wrong order."], "caution": "Some of these results are doubtful; see the notes after them.", "structure": {"cell": {"a": 5.647, "c": 11.184}, "sites": [["Ag", "2a", 0, 0, 0], ["Cu", "4d", 0, 0.5, 0.25], ["Mn", "2b", 0, 0, 0.5], ["Se", "8i", 0.2331, 0.2331, 0.3651]], "relaxed_in": "r²SCAN", "starting_structure": "a calculated one from the Alexandria database"}, "values": {"conductivity_W_per_m_K": null}, "ground_state": {"method": "r²SCAN", "program": "dft", "energy_above_hull_meV_per_atom": 78, "magnetic_order": "ferrimagnetic"}, "notes_on_the_results": {"notes": ["The conductivity isn't settled, since in displacements as large as thermal motion's at 600 K the cubic forces are 43.2% of the harmonic ones, and we trust force constants of the lattice at rest only up to 30%. The fitted force constants give no imaginary phonon.", "Its phonons' widths are on average 11.9% of their frequencies, where we trust this perturbation theory only up to 8%. Without four-phonon scattering, whose calculated rates are unsure once they are so high, the mean width would be 4.9%. The solution itself came to 0.53 W/(m K), as a mean over directions. That and the figures below may be far off, and count as no values. In our tests, crystals that were too anharmonic mostly came out at 0.4 to 0.9 times their measured conductivities, but CuI at 4 times. The force constants were fitted to the forces in 140 randomly displaced supercells, without the long-range forces of Born charges, which need a gap.", "By direction, the solution came to 0.57 W/(m K) in the plane of a and b, and 0.46 along c.", "The forces are those of the ferrimagnetic state that was calculated, at 0 K. Heat that the spins carry is left out, and so is their scattering of phonons. That scattering would lower the lattice's part, above all where the spins are disordered. In r²SCAN the crystal has no gap, or one of under 0.1 eV. Heat that electrons carry, which is most of a good metal's, is left out, and so is their scattering of phonons. In our test, InAs, InSb and black phosphorus, whose calculated gaps are under 0.1 eV, came within 13% of their measured conductivities. Cu, TiC and θ-TaN came within 15% of the lattice's part in published calculations that have that scattering, but W was 4 times as high. Al was about 2 to 3.5 times as high as published even without it. TiN, HfN, TaC and NbC, which were checked for their high values, were 4 to 9 times as high as published lattice parts.", "The heat capacity is 1.84 MJ/(m³ K). In displacements as large as classical thermal motion's, the cubic forces are 43% of the harmonic ones. The strongest bonds set that figure, which says little of a loosely held atom. Over all the modes, most of which carry little heat, the phonons' widths are on average 11.9% of their frequencies, and would be 4.9% without four-phonon scattering. Four-phonon collisions make 37% of the scattering of those that carry the heat.", "Half of the heat is carried by phonons below 25 cm⁻¹, and nine tenths below 103, in a spectrum that reaches 265 and whose widest gap runs from 206 to 243. Half is carried by free paths of over 5.9 nm, in modes that hold 0.84% of the heat capacity. Half is carried by phonons that are faster than 1.4 km/s, and half by those that live longer than 4.2 ps. These medians follow whichever modes still carry the heat, so more scattering can raise them.", "By frequency, in steps of 20 cm⁻¹ from zero, the shares of the heat are 40, 24, 10, 6, 8, 4 and 4%, with 3% above 140. By branch, counted from the lowest at each wavevector, the first 6 carry 24, 22, 18, 2, 3 and 3%, and the other 18 together 27%.", "These are the 8 modes with the largest shares of the heat on this mesh of 1,210 wavevectors, each with its number of equivalent wavevectors, its frequency, speed and lifetime, and their joint share: branch 3 at q = (1/11, 0, 0), ×4, 19 cm⁻¹, 3.5 km/s, 15 ps, 6.6%; branch 2 at q = (1/11, 0, 0), ×4, 9 cm⁻¹, 1.7 km/s, 50 ps, 5.0%; branch 3 at q = (0, 0, 1/5), ×2, 21 cm⁻¹, 3.4 km/s, 12 ps, 2.9%; branch 1 at q = (1/11, 0, 0), ×4, 8 cm⁻¹, 1.5 km/s, 36 ps, 2.9%; branch 3 at q = (1/11, 0, 1/5), ×8, 28 cm⁻¹, 3.2 km/s, 4.2 ps, 2.9%; branch 1 at q = (1/11, 0, 1/5), ×8, 9 cm⁻¹, 1.1 km/s, 33 ps, 2.6%; branch 2 at q = (1/11, 0, 1/5), ×8, 12 cm⁻¹, 1.5 km/s, 16 ps, 2.4%; branch 3 at q = (1/11, 1/11, 0), ×4, 28 cm⁻¹, 3.3 km/s, 6.5 ps, 2.3%. The modes nearest Γ also stand for the longer waves that the mesh misses, so their shares, and those of the lowest frequencies, depend on the mesh. The four-phonon rates are sampled at random, so the lifetime and share of a mode that is scattered mostly that way can be far off.", "It would be 51% higher without four-phonon scattering, the same with one isotope of each element, and the same by relaxation times, which treat every collision as resisting the flow. Tunnelling between modes gives 31% of it, or 0.17 W/(m K), which is left out of the shares of the heat above. Our own correction for the longest sound waves, which phono3py's mesh samples poorly, gives 9% of the conductivity. In grains of 100 nm, whose walls scatter every phonon, it is 0.48 W/(m K), or 91% as much. That includes 0.17 W/(m K) of tunnelling, which was calculated again with the walls' scattering added to the modes' widths. Of the heat in those grains, tunnelling aside, half is carried below 28 cm⁻¹ and nine tenths below 108, and the lowest three branches carry 59%. With tunnelling, the conductivity within such a grain is 0.51 W/(m K) along a, 0.51 along b and 0.42 along c. Tunnelling isn't calculated again for the mean values without four-phonon scattering and with one isotope of each element, but is held at 0.17 W/(m K).", "By the fitted force constants, the lowest optical mode at Γ is 42 cm⁻¹, moving the atoms mostly perpendicular to c, with 43% of its kinetic energy on Ag, 36% on Se and 20% on Cu; and the lowest mode of the waves that double the cell, at q = (1/2, 0, 1/2), is 29 cm⁻¹, with 45% of its kinetic energy on Se, 24% on Ag and 21% on Cu. Under 40 cm⁻¹ the fit can be off by tens of cm⁻¹, and can hide a weak instability. A mode can be low because its atoms are heavy, so these shares needn't show which atom is held most loosely.", "At 600 K its phonons are strongly damped. Heat then also shifts their frequencies, which is left out, and can change the value by a third or more.", "A separate calculation of its harmonic spectrum, by frozen waves, found no imaginary mode at its own wavevectors."]}, "run_times": {"this_property": ["Drawing of randomly displaced supercells: 1 s on 4 vCPUs (AMD EPYC).", "r²SCAN single point, 144 runs (spin-polarised): from 30 s (24 atoms, 32 k-points) to 2.0 min (40 atoms, 60 k-points) on 16 vCPUs, summing to 2.3 h.", "phono3py and FourPhonon, phonon Boltzmann transport with three-phonon scattering and randomly sampled four-phonon processes, after a fit of force constants to given forces (8 atoms, 1,210 three-phonon q-points): 2.6 min on 16 vCPUs (Intel Xeon).", "Together these used 37 vCPU-hours."]}}